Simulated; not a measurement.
{"formula": "LiAl", "space_group": "Fd-3m", "property": "relaxed structure and ground state", "method": {"name": "rVV10", "program": "VASP 6.6.1", "in_general": "The crystal is relaxed with density functional theory in VASP, a plane-wave PAW code, using rVV10, a nonlocal van der Waals functional, with spin. DFT starts from a learned potential's guess (PET-MAD or PET-OMat) where that lies near the starting structure, and from the starting structure too where the guess goes far. A few collinear magnetic orders are tried wherever a moment survives, and the relaxation keeps the starting symmetry unless such an order lowers it. All this is at 0 K, for perfectly ordered crystals, without zero-point energy, spin–orbit coupling or a Hubbard U. VASP gives the energies, forces and stresses, and our own optimiser moves the atoms and the cell, with the stress corrected for the finite cutoff."}, "structure": {"origin_choice": 2, "cell": {"a": 6.344}, "sites": [["Li", "8a", 0.125, 0.125, 0.125], ["Al", "8b", 0.375, 0.375, 0.375]], "relaxed_in": "rVV10", "starting_structure": "a calculated one from the Materials Project", "before_relaxation": {"space_group": "Fd-3m", "origin_choice": 2, "cell": {"a": 6.327}, "sites": [["Li", "8a", 0.125, 0.125, 0.125], ["Al", "8b", 0.375, 0.375, 0.375]]}}, "values": {"volume_Å3_per_atom": 15.96, "density_g_per_cm3": 1.76, "formation_energy_eV_per_atom": -0.18, "band_gap_eV": 0.0, "magnetic_order": "none"}, "notes_on_the_results": {"notes": ["Relaxed LiAl: space group Fd-3m, 4 atoms in the primitive cell, 15.96 Å³ per atom, 1.76 g/cm³", "Neighbours: Li has 4 Li at 2.75 Å and 10 Al (4 at 2.75 and 6 at 3.17 Å). Al has 4 Al at 2.75 Å and 10 Li (4 at 2.75 and 6 at 3.17 Å).", "Formation energy: −0.180 eV per atom, from bcc Li (space group Im-3m) and fcc Al (space group Fm-3m).", "Magnetism: no moments survive from a start with parallel spins.", "Band gap (rVV10): none, as the valence and conduction bands overlap, by at least 0.49 eV. The density of states at the Fermi level, averaged over about 0.1 eV, is 0.20 per eV per atom."]}, "run_times": {"this_calculation": ["VASP, rVV10 single point (4 atoms, 4×4×4 k-mesh, spin-polarised, light settings): 12 s on 16 vCPUs (Intel Xeon).", "The learned potential PET-OMat, finite-difference Hessian to precondition DFT's relaxation, 2 runs (4 atoms): 11 to 14 s each on 4 vCPUs (AMD EPYC).", "VASP, rVV10 relaxation, 2 runs (4 atoms, 3 steps): 49 s (7×7×7 k-mesh) and 53 s (12×12×12 k-mesh) on 16 vCPUs (AMD EPYC).", "VASP, rVV10 single point with band energies (4 atoms, 9×9×9 k-mesh, bands at 287 k-points): 33 s on 16 vCPUs (AMD EPYC).", "Together these used 41 vCPU-minutes."]}}